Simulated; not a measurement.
{"material": "amorphous Ta₇₄Hf₂₀Ti₆ oxide", "family": "amorphous high-κ oxides", "design": {"base": "Ta", "second": "Ti", "second_percent": 6, "third": "Hf", "third_percent": 20, "fourth": null, "fourth_percent": 0, "nitrogen": 0}, "nominal_atomic_percent": {"Hf": 5.93, "O": 70.33, "Ta": 21.96, "Ti": 1.78}, "method": "One cell of this glass, which learned potentials quenched from the melt and DFT then relaxed. One cell's values scatter about the glass's. Springs kept the hot anions from pairing. So fast a quench leaves more disorder than a real glass has, and the composition may really crystallise or unmix. VASP then calculated the cells in r²SCAN+rVV10 at one k-point, without spin. A cell counts as relaxed if no force is over 0.15 eV/Å. A learned potential proposes how the ions follow a strain or a field, and directions in which it slides are pinned. That can leave one cell's modulus a fifth too high. The moduli are Voigt's averages, an upper bound. Neighbours are counted within 1.32 times the cation's usual distance to its three nearest anions, and their means are over the cations. The mean bond length averages each kind of bond's median. The formation energy is from the elements' crystals and molecules, whose runs had their own cutoff and k-meshes, with no correction. The electrons' responses are plain r²SCAN's. The spectrum is of independent electrons on a finer mesh, with the empty bands raised by HSE06's shift. Tauc's line is fitted where α is 30,000 to 200,000 per cm, and no gap is given where it ends well below the cells' lowest transitions. The index is at 633 nm, from ε∞ in a finite field, with that spectrum's dispersion.", "check_against_measurements": {"summary": "Against measurements on dense films and bulk glasses of oxides and oxynitrides, this method's mean error, and its root-mean-square error in a change, were: density 1% low and 5% (45 cases); Young's modulus 18% low and 21% (29 cases); index 1% high and 3% (34 cases); dielectric constant κ 3% low and 37% (76 cases); Tauc gap 13% low and 23% (31 cases, and 1 with no value). Over amorphous materials of all sorts, they were 1% high and 2% for 50 bond lengths, and 1% high and 13% for 53 coordination numbers. No formation energy or thermal conductivity was compared.", "properties": {"density": {"bar": "met", "least_change_taken_as_resolved": "12%"}, "Young's modulus": {"bar": "missed, with an error in a change of 21% (23% among films), against a bar of 11% and 64% for predicting no change", "least_change_taken_as_resolved": "26%"}, "refractive index": {"bar": "missed, with an error in a change of 4.1% among films, against a bar of 3.5% and 19% for predicting no change", "least_change_taken_as_resolved": "7%"}, "dielectric constant κ": {"bar": "missed, with an error in a change of 37% (45% among films), against a bar of 15% and 90% for predicting no change", "least_change_taken_as_resolved": "57%"}, "Tauc gap": {"bar": "missed, with an error in a change of 23%, against a bar of 9% and 39% for predicting no change", "least_change_taken_as_resolved": "26%"}, "mean bond length": {"bar": "missed, with an error in a change of 2.7% among films, against a bar of 2% and 22% for predicting no change", "least_change_taken_as_resolved": "4%"}, "mean coordination number": {"bar": "missed, with an error in a change of 13% (15% among films), against a bar of 10% and 69% for predicting no change", "least_change_taken_as_resolved": "17%"}}}, "atoms_in_the_cell": {"Hf": 6, "O": 71, "Ta": 22, "Ti": 2}, "density_g_per_cm3": 7.949, "youngs_modulus_gpa": 127.397, "mean_coordination": 5.933, "mean_bond_length_angstrom": 1.997, "formation_energy_ev_per_atom": -3.186, "static_dielectric_constant": 20.892, "refractive_index": 2.155, "tauc_gap_ev": 4.562, "bulk_modulus_gpa": 98.408, "shear_modulus_gpa": 49.6, "electronic_dielectric_constant": 4.458, "hse06_gap_between_levels_at_gamma_ev": 4.614, "failures": [], "structure_from_the_learned_potential": {"cubic_cell_side_angstrom": 11.06, "positions_angstrom": {"Hf": [[9.363, 0.957, 4.981], [6.709, 10.489, 2.584], [2.52, 6.494, 3.796], [3.898, 9.422, 0.151], [1.069, 0.906, 7.657], [4.363, 5.945, 0.442]], "O": [[1.531, 7.252, 7.679], [4.066, 0.076, 9.998], [0.021, 0.002, 9.144], [2.242, 4.404, 3.905], [0.148, 9.753, 2.571], [1.119, 3.809, 1.171], [7.909, 7.512, 3.034], [6.841, 6.159, 5.116], [9.922, 7.836, 1.579], [0.522, 7.92, 10.375], [5.774, 2.245, 11.044], [8.638, 0.08, 9.047], [10.072, 0.886, 6.832], [4.196, 1.924, 5.469], [2.028, 1.881, 9.305], [2.841, 0.145, 7.387], [11.028, 0.819, 3.879], [5.75, 8.918, 8.57], [1.372, 5.357, 9.992], [1.264, 7.255, 2.456], [2.768, 7.6, 0.365], [5.07, 10.134, 1.531], [3.711, 3.862, 0.269], [3.603, 4.332, 6.21], [8.575, 1.237, 0.649], [2.398, 8.423, 5.036], [9.869, 5.097, 1.029], [10.521, 2.665, 10.17], [5.214, 0.162, 3.995], [5.712, 0.322, 7.857], [3.178, 8.875, 9.124], [4.827, 6.781, 7.17], [2.906, 1.672, 1.115], [2.663, 10.595, 3.635], [4.596, 3.019, 3.07], [0.316, 1.053, 1.048], [6.21, 4.527, 7.603], [2.101, 9.986, 1.065], [9.099, 5.41, 3.668], [7.467, 2.411, 8.221], [5.872, 5.275, 10.176], [7.679, 9.578, 1.047], [7.473, 4.221, 1.973], [9.947, 5.472, 9.394], [9.171, 2.942, 4.869], [3.289, 5.469, 2.071], [7.322, 6.688, 8.457], [2.112, 2.091, 3.425], [9.102, 8.48, 9.247], [8.024, 6.889, 0.199], [5.217, 7.79, 10.82], [10.402, 8.436, 4.719], [3.751, 6.222, 9.455], [1.348, 2.446, 6.33], [4.582, 2.845, 8.96], [4.509, 6.025, 4.464], [10.197, 9.953, 0.202], [5.961, 6.267, 1.937], [8.402, 10.055, 6.756], [6.898, 1.521, 2.699], [6.092, 9.01, 3.962], [4.063, 7.991, 3.197], [0.996, 6.327, 5.194], [10.121, 7.879, 7.175], [9.043, 5.374, 6.683], [7.869, 3.579, 10.488], [7.327, 1.154, 5.623], [6.493, 3.707, 5.035], [8.621, 10.418, 3.659], [4.429, 9.496, 6.187], [0.5, 9.893, 6.965]], "Ta": [[9.144, 6.584, 8.202], [0.807, 7.973, 5.995], [8.343, 4.602, 5.096], [5.674, 2.073, 4.247], [8.326, 5.961, 1.793], [2.019, 7.11, 9.466], [2.789, 3.514, 2.02], [6.286, 3.587, 9.27], [7.318, 2.624, 0.937], [11.001, 4.366, 10.79], [5.23, 5.276, 6.162], [1.284, 0.432, 2.599], [2.652, 2.988, 5.173], [7.474, 0.686, 7.533], [4.067, 9.598, 4.329], [10.153, 0.739, 10.736], [5.546, 7.126, 8.978], [4.234, 10.122, 7.989], [5.961, 7.123, 3.599], [9.824, 9.843, 7.942], [0.849, 8.487, 1.149], [3.547, 1.948, 10.339]], "Ti": [[8.83, 8.61, 0.132], [9.587, 8.884, 3.258]]}}, "structure_relaxed_by_dft": {"cubic_cell_side_angstrom": 10.949, "positions_angstrom": {"Hf": [[9.268, 0.974, 4.891], [6.641, 10.406, 2.571], [2.471, 6.422, 3.738], [3.859, 9.323, 0.162], [1.032, 0.925, 7.605], [4.321, 5.867, 0.45]], "O": [[1.542, 7.17, 7.558], [4.052, 0.069, 9.915], [0.038, 10.85, 9.037], [2.174, 4.359, 3.87], [0.134, 9.656, 2.521], [1.092, 3.685, 1.154], [7.805, 7.491, 2.953], [6.801, 6.134, 5.036], [9.782, 7.719, 1.536], [0.456, 7.764, 10.21], [5.741, 2.234, 0.047], [8.543, 0.057, 9.004], [9.879, 0.896, 6.801], [4.124, 1.92, 5.486], [1.975, 1.877, 9.262], [2.797, 0.164, 7.342], [10.924, 0.811, 3.836], [5.74, 8.871, 8.546], [1.41, 5.222, 9.864], [1.198, 7.17, 2.421], [2.696, 7.513, 0.342], [4.959, 10.054, 1.589], [3.675, 3.786, 0.289], [3.519, 4.354, 6.195], [8.48, 1.192, 0.694], [2.413, 8.309, 4.949], [9.826, 5.052, 0.977], [10.369, 2.563, 9.963], [5.161, 0.181, 3.999], [5.672, 0.385, 7.787], [3.162, 8.762, 9.027], [4.805, 6.795, 7.071], [2.87, 1.585, 1.18], [2.64, 10.466, 3.552], [4.553, 3.022, 3.073], [0.283, 1.04, 1.001], [6.085, 4.49, 7.584], [2.047, 9.896, 0.998], [9.163, 5.529, 3.629], [7.484, 2.448, 8.173], [5.839, 5.231, 10.108], [7.551, 9.504, 0.999], [7.533, 4.156, 2.151], [9.876, 5.357, 9.267], [9.085, 2.943, 4.702], [3.221, 5.412, 2.046], [7.255, 6.587, 8.346], [2.089, 2.056, 3.454], [8.988, 8.376, 9.11], [7.927, 6.8, 0.147], [5.158, 7.709, 10.755], [10.264, 8.363, 4.663], [3.742, 6.123, 9.347], [1.234, 2.487, 6.319], [4.559, 2.772, 8.889], [4.454, 5.96, 4.402], [10.106, 9.788, 0.206], [5.937, 6.121, 1.886], [8.254, 9.95, 6.674], [6.845, 1.53, 2.741], [6.033, 8.929, 3.933], [4.033, 7.889, 3.074], [0.938, 6.236, 5.12], [10.04, 7.803, 7.075], [8.986, 5.287, 6.583], [7.83, 3.606, 10.485], [7.23, 1.201, 5.559], [6.423, 3.722, 5.048], [8.524, 10.343, 3.613], [4.394, 9.423, 6.128], [0.49, 9.836, 6.789]], "Ta": [[9.072, 6.494, 8.106], [0.799, 7.894, 5.899], [8.304, 4.627, 4.957], [5.623, 2.07, 4.288], [8.312, 5.915, 1.771], [2.002, 7.005, 9.347], [2.761, 3.453, 2.06], [6.262, 3.536, 9.241], [7.28, 2.607, 1.024], [10.917, 4.249, 10.639], [5.186, 5.24, 6.104], [1.295, 0.435, 2.52], [2.58, 2.987, 5.187], [7.442, 0.723, 7.46], [4.041, 9.488, 4.26], [10.008, 0.693, 10.585], [5.496, 7.052, 8.891], [4.224, 10.043, 7.921], [5.891, 7.046, 3.517], [9.728, 9.727, 7.805], [0.808, 8.382, 1.082], [3.513, 1.932, 10.274]], "Ti": [[8.681, 8.515, 0.078], [9.475, 8.799, 3.195]]}}, "run_times": ["melt and quench on the learned potential PET-MAD-S 1.6 (with VASP's single points, to correct its pressure), 6 runs (98 to 101 atoms): 6,433 to 8,288 s each on 4 vCPUs (AMD EPYC).", "r²SCAN+rVV10 relaxation in VASP, 6 runs (98 to 101 atoms): 455 to 1,977 s each on 16 vCPUs (AMD EPYC, Intel Xeon).", "r²SCAN response to a field in VASP, 4 runs (98 to 101 atoms): 1,579 to 2,398 s each on 16 vCPUs (AMD EPYC, Intel Xeon).", "r²SCAN+rVV10 force constants in VASP, 4 runs (98 to 101 atoms): 584 to 995 s each on 16 vCPUs (AMD EPYC, Intel Xeon).", "r²SCAN+rVV10 elastic constants in VASP, 6 runs (98 to 101 atoms): 808 to 2,617 s each on 16 vCPUs (AMD EPYC, Intel Xeon).", "HSE06 levels in VASP, 4 runs (98 to 101 atoms): 253 to 405 s each on 16 vCPUs (AMD EPYC).", "r²SCAN optical spectrum in VASP, 4 runs (98 to 101 atoms): 510 to 1,078 s each on 16 vCPUs (AMD EPYC, Intel Xeon)."]}